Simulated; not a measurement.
{"formula": "Sr2PdH4", "space_group": "Pnma", "property": "band gap under pressure", "method": {"name": "r²SCAN, from cells of slightly less and more volume with the shape and atoms relaxed, at 0 K", "program": "dft", "known_error": "In our tests of r²SCAN on nine mostly stiff crystals without moments, the gap's dE/d ln V was on average 1.0 eV from the measured one and its dE/dP 7 meV per GPa, though a soft crystal's error per GPa can be many times that."}, "notes": ["The remaining notes are on the crystal's structure and ground state.", "The gap in r²SCAN is typically 20 to 30% too narrow, by our tests."], "caution": "Some of these results are doubtful; see the notes after them.", "values": {"gap_slope_with_pressure_meV_per_GPa": 20.2, "gap_slope_with_log_volume_eV": -0.99, "least_direct_gap_slope_with_log_volume_eV": -1.11, "hydrostatic_bulk_modulus_GPa": 48.9}, "structure": {"cell": {"a": 7.614, "b": 5.49, "c": 9.693}, "sites": [["Sr", "4c", 0.0102, 0.25, 0.1689], ["Sr", "4c", 0.3502, 0.25, 0.9081], ["Pd", "4c", 0.2602, 0.25, 0.5835], ["H", "4c", 0.1766, 0.25, 0.4107], ["H", "4c", 0.4908, 0.25, 0.6013], ["H", "8d", 0.1751, 0.5162, 0.6571]], "relaxed_in": "r²SCAN", "starting_structure": "a calculated one from the Materials Project"}, "ground_state": {"method": "r²SCAN", "program": "dft", "energy_above_hull_meV_per_atom": 0, "band_gap_eV": 2.07, "magnetic_order": "none"}, "notes_on_the_results": {"notes": ["With 2% less and more volume (steps of 0.02 in ln V), and the shape and atoms relaxed, the pressure changes by +1.02 and −0.94 GPa, which is a bulk modulus of 48.9 GPa. Each 1% of volume changes a by 0.35%, b by 0.33% and c by 0.33%.", "The r²SCAN gap changes by +20 meV when squeezed and by −20 meV when stretched, so dE/d ln V is −0.99 eV and dE/dP is 20.2 meV per GPa.", "The least direct gap changes by +22 meV when squeezed and by −22 meV when stretched, so its dE/d ln V is −1.11 eV and its dE/dP is 22.7 meV per GPa.", "A slope of under 1 eV in the volume is within the method's error, so even its sign is unsure."]}, "run_times": {"this_property": ["r²SCAN relaxation in a fixed cell, 6 runs (28 atoms, 96 k-points): from 12 s (1 step) to 33 s (4 steps) on 16 vCPUs, summing to 1.9 min.", "r²SCAN single point with band energies, 3 runs (28 atoms, 24 k-points): from 10 s (bands at 32 k-points) to 16 s (bands at 57 k-points) on 16 vCPUs (AMD EPYC), summing to 42 s.", "Together these used 41 vCPU-minutes."]}}